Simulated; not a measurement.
{"film": "amorphous In–Ga–Zn oxide (In:Ga:Zn = 2:3:1)", "defect": "one H in an oxygen vacancy", "method": "Plane-wave PAW DFT in VASP 6.6.1, with the potentials In_d, Ga_d_GW, Zn, O and H, at 450 eV, in a periodic amorphous cell of about 72 metal atoms, made self-consistent at the one k-point (¼, ¼, ¼). Each run begins with a rough one in PBEsol, which in a charged cell gives a BRMIX warning, as it starts from neutral atoms. Every run is a single point at a structure that r²SCAN relaxed in our DFT code, in a cell that a learned potential had quenched. A defect's structure is a minimum from a search about one site. It needn't be the lowest there, nor its charge the stable one. The cell has one defect for about 100 O, and a uniform background cancels any charge. Its O are matched to the perfect film's by the least movement, which also names any vacant site, and a distance from the defect is from the nearest of that site and its H. r²SCAN and LAK are meta-GGAs, and HSE06 is a screened hybrid. A hyperfine coupling, as ESR or ENDOR sees it, is between the cell's one unpaired electron and a nucleus, with the atoms at rest, scalar relativity and no spin–orbit coupling. It has an isotropic (Fermi contact) part and a dipolar one, and its principal values include both. The core's polarisation is included for O, and left out for the metals. The nuclear g-factors are 5.586 for ¹H, −0.758 for ¹⁷O, 1.231 for ¹¹⁵In, 1.344 for ⁶⁹Ga and 0.350 for ⁶⁷Zn, from PySCF's table. An atom's spin is that within its own sphere, so the atoms' spins add up to less than one, and H's small sphere holds only about 37% of a neutral H atom's. The spread is the share of the atoms over which the spin lies, by the participation ratio of their spins' sizes. The pattern's standard deviation is that in field of all the ESR lines together, resolved splittings included, from the couplings of all the cell's In, Ga and H, taken as those isotopes, over all directions, at a g of 2 and in a much greater field. It isn't one line's width, and where one nucleus gives most of it, ESR may see separate lines. In, Ga and Zn count as bonded to O within 2.65, 2.35 and 2.5 Å, and to H within 2.45, 2.2 and 2.25, and H to O within 1.3.", "film's_making": "The film is modelled by 8 cubic, periodic and stoichiometric cells of 174 atoms, with no surface and no hydrogen of their own. A learned potential cooled each from a melt, at 10 K/ps from 1,900 to 700 K, at no pressure. r²SCAN relaxed the cells to zero pressure, though a cube keeps a shear stress of about 1 GPa, and aged them: it put a vacancy (neutral, and +2) or a proton at each O, or a hydride beside each metal atom, relaxed, undid that and relaxed again, and kept any form that was over 0.04 eV lower with no O–O or metal–metal bond. A wider search can still find lower ones. A sputtered or ALD film isn't made so, and its structure may differ.", "known_errors": "Such a form is almost never the stable one, and many sites have none. Of about 2,100, 99% lay over the mean of the two neighbouring charges in HSE06, and a neutral H atom by 1.7 to 3.2 eV. In eight small radicals in r²SCAN, each element's largest principal values were on average within 3% of those of PySCF with all electrons. In another, whose spin lies in a p orbital of O, r²SCAN's isotropic part there was 50% too large, and HSE06's 4%. At a Zn with spin in its d shell, the core's term that is left out can exceed the isotropic coupling. In six defects' cells in r²SCAN, four k-points moved the largest isotropic coupling by at most 3%, though in three the gap closed, so a larger cell, which wasn't tried, might not hold the electron so. LAK's and HSE06's values are at r²SCAN's structure, and would differ at their own. No second code has repeated a film.", "lab_check": "Against the largest principal values at ten nuclei, of interstitial Zn in ZnSe, H in CaF₂, muonium in MgO and the radicals ZnH, GaO and InO, HSE06's median miss was 5%, with eight within 30%, which passes our bars of 15% and three quarters. r²SCAN's was 5%, and LAK's 6%. But the only Ga and In among them, in GaO and InO, were 46 and 68% too small in HSE06, 30 and 44% in r²SCAN, and 10 and 12% in LAK. We found no measured coupling of a vacancy, or in a film.", "series": "Hyperfine couplings: single H atoms in oxygen vacancies in amorphous In–Ga–Zn oxide (In:Ga:Zn = 2:3:1)", "cell": {"name": "cell 5, site 122", "atoms_with_no_defect": "In24 Ga36 Zn12 O102", "side_Å": 12.95, "film's_density_g/cm³": 5.81}, "charge": "0", "hydrogen_is": "H on metal", "metals_about_the_vacant_site_in_the_perfect_film": "InGa2", "atoms_within_4_Å_of_the_defect_or_described_below,_by_their_numbers_in_this_cell,_xyz_in_Å": "the vacant site: -5.24 -2.83 -0.47; H 173: 0.00 0.00 0.00; Ga 33: 0.39 -0.53 1.43; O 101: 6.25 -1.74 0.29; In 7: -4.67 -3.00 1.49; O 87: -6.09 -4.34 0.78; Zn 64: -5.34 -5.03 -0.93; O 164: -2.05 1.29 -0.58; Ga 34: 5.29 -3.27 0.00; In 20: -1.14 1.90 1.25; O 171: 0.57 1.10 2.33; O 88: -3.26 -1.72 -1.85; O 114: 2.19 -1.15 0.99; O 122: 0.23 -2.58 -0.65; O 143: -6.30 -1.25 -2.38; O 166: -2.05 0.06 1.79; Ga 28: 1.86 -1.68 -1.06; O 152: 1.51 -0.26 -2.27; O 130: -2.74 -2.61 0.70; O 123: -5.00 -4.46 -2.79; In 22: -0.65 1.97 -2.06; Ga 38: 6.38 -0.18 -0.74; O 129: -4.59 -0.86 1.67; O 117: 5.31 -4.27 -1.61; O 112: -3.58 -5.36 -0.17; O 76: -0.18 -2.08 2.23; O 168: 0.07 3.10 -0.18; In 4: -3.09 -0.61 -0.05; Ga 26: -4.49 -0.82 -2.82; O 124: 2.84 1.52 -0.41; Ga 56: -2.26 -4.10 -0.27; In 16: 6.45 -3.13 -3.54; O 100: -4.79 0.45 -0.94; Zn 70: -3.28 -3.46 -3.11; Zn 60: 1.92 2.96 0.30; Ga 57: 0.21 -3.41 1.01; In 13: 6.29 -0.85 2.34; O 140: -6.05 -2.69 3.20; In 19: 3.58 0.60 1.29; Ga 36: 0.45 -0.72 -3.79; O 99: -0.82 0.70 -3.75; O 95: -4.55 -2.10 -4.26; O 157: 4.48 -3.60 1.64; Zn 61: -2.04 -2.04 2.71; O 161: 1.21 2.56 -2.81; In 21: 2.96 1.36 -2.49; Zn 69: 3.66 2.74 3.30; In 15: 3.61 -0.23 4.74; O 93: 4.18 -0.95 2.80", "electrons": "one more than O²⁻, OH⁻, H⁻ and H₂ need", "spin's_spread": {"r²SCAN": 0.041, "LAK": 0.038, "HSE06": 0.033}, "atom_with_the_most_spin_in_its_sphere": {"r²SCAN": "In 19", "LAK": "In 19", "HSE06": "In 19"}, "nuclei,_which_are_any_H_and_the_atoms_with_the_most_spin_or_contact_density": [{"nucleus": "¹H of atom 173", "neighbours_(and_how_many_O_each_metal_has)": "Ga at 1.57 Å (3 O); nearest O at 2.49 and 2.64 Å", "spin_in_s,_p_and_d": {"r²SCAN": "0.001 0.000 0.000", "LAK": "0.001 0.000 0.000", "HSE06": "0.001 0.000 0.000"}, "isotropic_coupling_MHz": {"r²SCAN": 5.1, "LAK": 3.7, "HSE06": 3.9}, "principal_values_MHz": {"r²SCAN": [4.3, 4.6, 6.5], "LAK": [2.9, 3.1, 5.1], "HSE06": [3.1, 3.3, 5.4]}}, {"nucleus": "¹¹⁵In of atom 19", "neighbours": "O at 2.06, 2.17, 2.25 and 2.25 Å; nearest metal Zn at 2.94 Å", "from_the_defect_Å": 3.85, "in_the_perfect_film": "O at 2.12, 2.12, 2.12, 2.14, 2.19 and 2.32 Å; nearest metal Ga at 3.08 Å", "moved_from_there_Å": 1.47, "spin_in_s,_p_and_d": {"r²SCAN": "0.135 0.081 0.009", "LAK": "0.145 0.092 0.006", "HSE06": "0.161 0.083 0.011"}, "isotropic_coupling_MHz": {"r²SCAN": 4311, "LAK": 4414, "HSE06": 4584}, "principal_values_MHz": {"r²SCAN": [4224, 4226, 4484], "LAK": [4316, 4316, 4609], "HSE06": [4489, 4490, 4773]}}, {"nucleus": "¹⁷O of atom 93", "neighbours_(and_how_many_O_each_metal_has)": "Ga at 2.05 Å (5 O), In at 2.14 Å (5 O), In at 2.16 Å (6 O), In at 2.25 Å (4 O)", "from_the_defect_Å": 5.12, "in_the_perfect_film": "Ga at 1.88 Å (4 O), In at 2.03 Å (6 O), In at 2.04 Å (5 O)", "moved_from_there_Å": 0.78, "spin_in_s,_p_and_d": {"r²SCAN": "0.008 0.060 0.000", "LAK": "0.007 0.063 0.000", "HSE06": "0.008 0.061 0.000"}, "isotropic_coupling_MHz": {"r²SCAN": -68.3, "LAK": -68.7, "HSE06": -70.2}, "principal_values_MHz": {"r²SCAN": [-56.3, -56.5, -92.2], "LAK": [-57.0, -57.2, -91.9], "HSE06": [-57.6, -57.7, -95.2]}}, {"nucleus": "¹⁷O of atom 124", "neighbours_(and_how_many_O_each_metal_has)": "Zn at 1.85 Å (3 O), In at 2.06 Å (4 O), In at 2.10 Å (6 O)", "from_the_defect_Å": 3.24, "in_the_perfect_film": "Zn at 1.88 Å (4 O), In at 2.12 Å (6 O), In at 2.16 Å (6 O)", "moved_from_there_Å": 0.79, "spin_in_s,_p_and_d": {"r²SCAN": "0.007 0.050 0.000", "LAK": "0.007 0.053 0.000", "HSE06": "0.008 0.051 0.000"}, "isotropic_coupling_MHz": {"r²SCAN": -64.2, "LAK": -63.0, "HSE06": -66.3}, "principal_values_MHz": {"r²SCAN": [-54.1, -54.4, -84.1], "LAK": [-53.2, -53.4, -82.3], "HSE06": [-55.6, -56.1, -87.1]}}, {"nucleus": "⁶⁷Zn of atom 69", "neighbours": "O at 1.88, 1.91, 2.09 and 2.18 Å; nearest metal Ga at 2.90 Å", "from_the_defect_Å": 5.64, "in_the_perfect_film": "O at 1.90, 1.91, 2.08 and 2.14 Å; nearest metal Ga at 2.92 Å", "moved_from_there_Å": 0.21, "spin_in_s,_p_and_d": {"r²SCAN": "0.007 0.019 0.030", "LAK": "0.006 0.020 0.029", "HSE06": "0.008 0.021 0.025"}, "isotropic_coupling_MHz": {"r²SCAN": 27.9, "LAK": 22.3, "HSE06": 32.0}, "principal_values_MHz": {"r²SCAN": [17.4, 26.8, 39.5], "LAK": [11.4, 20.6, 35.1], "HSE06": [22.3, 30.0, 43.8]}}, {"nucleus": "¹¹⁵In of atom 21", "neighbours": "O at 2.10, 2.15, 2.18, 2.18, 2.25 and 2.39 Å; nearest metal Ga at 3.07 Å", "from_the_defect_Å": 4.1, "in_the_perfect_film": "O at 2.09, 2.15, 2.16, 2.24, 2.29 and 2.30 Å; nearest metal Ga at 3.09 Å", "moved_from_there_Å": 0.26, "spin_in_s,_p_and_d": {"r²SCAN": "0.008 0.004 0.001", "LAK": "0.008 0.004 0.001", "HSE06": "0.008 0.004 0.001"}, "isotropic_coupling_MHz": {"r²SCAN": 247, "LAK": 205, "HSE06": 218}, "principal_values_MHz": {"r²SCAN": [242, 243, 257], "LAK": [199, 200, 215], "HSE06": [212, 213, 228]}}, {"nucleus": "¹¹⁵In of atom 15", "neighbours": "O at 2.07, 2.08, 2.11, 2.14 and 2.19 Å; nearest metal Ga at 3.14 Å", "from_the_defect_Å": 5.97, "in_the_perfect_film": "O at 2.04, 2.09, 2.11, 2.13 and 2.14 Å; nearest metal Ga at 3.12 Å", "moved_from_there_Å": 0.18, "spin_in_s,_p_and_d": {"r²SCAN": "0.001 -0.002 0.000", "LAK": "0.001 -0.002 -0.001", "HSE06": "0.001 -0.001 0.000"}, "isotropic_coupling_MHz": {"r²SCAN": 44.5, "LAK": 24.1, "HSE06": 30.4}, "principal_values_MHz": {"r²SCAN": [43.4, 44.3, 45.7], "LAK": [22.5, 24.0, 25.8], "HSE06": [29.4, 30.3, 31.4]}}], "ESR_pattern's_standard_deviation_mT": {"whole": {"r²SCAN": 443.4, "LAK": 453.6, "HSE06": 471.1}, "without_the_nucleus_that_adds_most": {"r²SCAN": 27.0, "LAK": 21.8, "HSE06": 23.2}}, "run_times": ["r²SCAN single point with spin, and hyperfine couplings, in VASP (174 atoms): 1,975 s on 16 vCPUs (Intel Xeon).", "LAK single point with spin, and hyperfine couplings, in VASP (174 atoms): 2,618 s on 16 vCPUs (Intel Xeon).", "HSE06 single point with spin, and hyperfine couplings, in VASP (174 atoms): 4,300 s on 32 vCPUs (Intel Xeon)."]}